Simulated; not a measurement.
{"formula": "Li4PuO5", "space_group": "I4/m", "property": "altermagnetism and spin splitting", "method": {"name": "r²SCAN+U (U = 1 eV on Pu)", "program": "dft", "known_error": "Its classing of a given order agreed with a second analysis for all 137 antiferromagnets in our tests, so it is as sure as the calculated order and structure."}, "notes": ["These values belong to the calculated collinear order, which may well not be the real one, and another order would have others.", "The values leave out spin–orbit coupling.", "The remaining notes are on the crystal's structure and ground state.", "The moments on plutonium are the spins alone, without the orbital moment, which opposes the spin and is usually as large or larger. The real moments on plutonium, and their order, may be quite different, or they may vanish.", "With spin–orbit coupling a gap in r²SCAN+U is usually too narrow, so it needn't be nearer the real one than the gap without.", "r²SCAN+U can choose the wrong magnetic order, or give one to a crystal that really has none."], "caution": "The crystal's structure or ground state is in some doubt; see the notes after the results.", "values": {"is_altermagnet": false, "largest_spin_moment_within_a_sphere_μB": 2.0}, "structure": {"cell": {"a": 6.62, "c": 4.446}, "sites": [["Li", "8h", 0.1925, 0.4134, 0], ["Pu", "2a", 0, 0, 0], ["O", "2b", 0, 0, 0.5], ["O", "8h", 0.0875, 0.7131, 0]], "relaxed_in": "r²SCAN+U (U = 1 eV on Pu)", "starting_structure": "a calculated one from the Alexandria database"}, "ground_state": {"method": "r²SCAN+U", "program": "dft", "energy_above_hull_meV_per_atom": 0, "magnetic_order": "antiferromagnetic"}, "notes_on_the_results": {"notes": ["In the calculated order, spins are opposed in all of the Pu–Pu pairs at 4.45 Å and in half at 5.18 Å. The real crystal's pattern can be another.", "It isn't an altermagnet, since a translation takes one spin's atoms to the other's, which makes the two spins' bands the same at every k-point. None of the orders that were searched is one.", "The remaining notes are on the crystal's structure and ground state.", "An order of the f orbitals strains the crystal by up to 0.4% and shifts atoms by up to 0.02 Å, which is averaged out in the structure that is given."]}}